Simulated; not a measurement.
{"compound": "Zn(C5H14N2)Cl2", "formula": "C5H14Cl2N2Zn", "g_per_mol": 238.5, "ligands_with_charges_guessed_from_their_bond_lengths": {"C5H14N2": "CN(C)CCCN, bound by 2 N", "Cl": "[Cl-], bound by 1 Cl"}, "crystal": "The start is a measured structure (at 293 K, Juan-Lan Huang and Yun-Long Feng, 2007, doi:10.1107/S1600536807016583; COD 2213458). As it's used here, it's in P2_1/c and is made of molecules, with 8 C5H14Cl2N2Zn in a primitive cell.", "method": "Plane-wave PAW DFT in VASP 6.6.1, at 520 eV, without spin–orbit coupling. rev-vdW-DF2 relaxed the crystal, with its cell and in its starting symmetry unless a mode at Γ proved clearly unstable, and the free molecule. r²SCAN-D4, r²SCAN+rVV10 and, in all but the dearest crystals, PBE0-D4 are single points on those structures. The compound is taken to stay this crystal and to evaporate whole: melting, other crystal forms, the loss of a ligand and decomposition weren't calculated, so a value doesn't show that it can be sublimed. Each molecule is in a cube that keeps it over 9 Å from its images, with a dipole correction. The crystal's k-mesh is 2×2×1 for its energies, in a primitive cell of 11.7×11.9×14.9 Å, and repeats over at least 10.5 Å for its relaxation. PBE0's exact exchange is cut off at 7 Å in both phases. No larger or smaller molecule was tried in the vapour. Its vibrations weren't calculated, so it has no vapour pressure, and the crystal's stability is untested.", "known_errors": ["In a check against measurements, rev-vdW-DF2 met our marks for enthalpies and temperatures, but missed our mark for changes between like compounds. They're mostly halides, carbonyls, cyclopentadienyls and β-diketonates, with no amide or alkoxide. Some vibrations, single points and gases' shapes were redone after its first scores.", "On 69 measured crystals the enthalpy's mean error was 13% in rev-vdW-DF2, 13% in r²SCAN-D4, 19% in r²SCAN+rVV10 and 11% in PBE0-D4, with biases of +8%, +3%, +17% and +3%. Part of that is the measurements', as two of one compound differ by 13% on average, in the 39 that have several. In rev-vdW-DF2 the change between 92 like pairs was off by 14 kJ/mol (81% of its mean size), with the right sign in 40 of the 53 changes of 10 kJ/mol or more.", "On 29, the kelvins at which a measured pressure is reached were off by 8%, 12%, 8% and 12%, in that order of methods, and the pressures by a mean 1.0, 1.6, 1.0 and 1.7 powers of ten. For the 16 metal-organics, hypothetical packings included, log10 of the calculated pressure over the measured one averaged +1.2, +1.9, +0.1 and +2.4, and 9 M(acac)3's entropies of sublimation were 12 to 20% too high, which r²SCAN+rVV10's high enthalpies offset.", "Hypothetical packings were off by 24% in 25 enthalpies and 15% in 6 temperatures, in rev-vdW-DF2. The worst temperature, ZrBr4's, was off by -44%.", "A second DFT program, our DFT code, repeated 44 early crystals' static energies on the same structures. It differed by a mean 1.5% in r²SCAN+rVV10, but was always lower in rev-vdW-DF2: by 4 to 7% for compounds with carbon, and by up to 18% for halides.", "In small crystals, 680 eV (six tested) or finer grids (five) moved the static energies by 0.6% at most. Another 3 Å on the least vacuum and the mesh's least repeat (eleven) moved them by up to 0.3%, or 2% in SbI3. A larger cell for the vibrations moved six crystals' entropies by up to 1.6%, and their lowest optical modes by up to 7%, but in 39 whose first cell had forces of over 0.04 eV/Å it moved the entropy by up to 6%, and in 17 of those a low mode by 10 to 58%. ", "For a random 30 early molecules of over 35 atoms, a longer search of the gas's shapes, from another seed, gained at most 0.6 kJ/mol (0.3% of the static energy). "], "spin": {"net_unpaired_electrons": "0", "about": "No other spin of the crystal's own molecule was calculated."}, "sublimation": [{"change": "Zn(C5H14N2)Cl2, crystal → Zn(C5H14N2)Cl2, gas", "static_energy_kJ_per_mol": {"rev-vdW-DF2": 150.5, "r²SCAN-D4": 143.2, "r²SCAN+rVV10": 154.3, "PBE0-D4": 142.1, "range": "12.2 kJ/mol, 8% of their mean size"}, "enthalpy_at_298_K_kJ_per_mol_guessed_as_2RT_less": {"rev-vdW-DF2": 145.6, "r²SCAN-D4": 138.3, "r²SCAN+rVV10": 149.4, "PBE0-D4": 137.1, "range": "12.3 kJ/mol, 9% of their mean size"}}], "parts_of_the_first_static_energy_kJ_per_mol": {"parting_the_rigid_molecules_in_rev-vdW-DF2": 170.3, "their_relaxing_in_the_gas_in_rev-vdW-DF2": -19.8, "the_D4_term_of_r²SCAN-D4": 46.0, "the_D4_term_of_PBE0-D4": 78.3}, "in_rev-vdW-DF2": {"mean_bonds_Å": {"measured": {"Zn–Cl": 2.231, "Zn–N": 2.043}, "relaxed_crystal": {"Zn–Cl": 2.255, "Zn–N": 2.062}, "gas": {"Zn–Cl": 2.198, "Zn–N": 2.136}}, "crystal": {"density_g_per_cm3": 1.652, "short_contacts_between_molecules_Å": {"Cl···H": 2.28, "H···H": 2.07, "Cl···N": 3.28, "Zn···N": 3.78}, "space_group": "P2_1/c", "hall_symbol": "-P 2ybc", "cell_Å_and_degrees": [11.936, 11.689, 14.858, 90.0, 112.297, 90.0], "fractional_sites": "Zn 0.4094 0.3566 0.5443; Zn 0.8608 0.2342 0.6968; Cl 0.5265 0.4167 0.6948; Cl 0.2487 0.4741 0.4734; Cl 0.7181 0.1574 0.5631; Cl 0.0521 0.2264 0.7046; N 0.4942 0.3350 0.4497; N 0.3352 0.1951 0.5382; N 0.8291 0.3947 0.7365; N 0.8486 0.1498 0.8173; C 0.3708 0.1588 0.3815; C 0.4141 0.2747 0.3600; C 0.4252 0.1095 0.5963; C 0.2367 0.2006 0.5756; C 0.2817 0.1619 0.4330; C 0.8874 0.3394 0.9104; C 0.9126 0.4183 0.8384; C 0.7197 0.1415 0.8051; C 0.8994 0.0328 0.8248; C 0.9210 0.2137 0.9079; H 0.4493 0.1036 0.4206; H 0.3235 0.1168 0.3106; H 0.4630 0.2616 0.3108; H 0.3358 0.3309 0.3231; H 0.3834 0.0236 0.5861; H 0.4560 0.1328 0.6735; H 0.5041 0.1082 0.5754; H 0.1895 0.1173 0.5654; H 0.1720 0.2678 0.5374; H 0.2747 0.2213 0.6535; H 0.2090 0.2237 0.3958; H 0.2403 0.0761 0.4285; H 0.5194 0.4122 0.4298; H 0.5734 0.2890 0.4832; H 0.9408 0.3697 0.9849; H 0.7922 0.3480 0.9030; H 0.9042 0.5087 0.8565; H 0.0059 0.4063 0.8420; H 0.7122 0.1027 0.8704; H 0.6721 0.0874 0.7416; H 0.6770 0.2265 0.7918; H 0.8893 0.9856 0.8858; H 0.9960 0.0388 0.8371; H 0.8516 0.9861 0.7567; H 0.0161 0.2069 0.9149; H 0.9128 0.1685 0.9708; H 0.8388 0.4547 0.6892; H 0.7400 0.4029 0.7298"}, "gas": {"Zn(C5H14N2)Cl2": {"search": "The learned potential OrbMol-v2 relaxed 16 shaken starts, with any groups turned, and no other isomer tried. DFT relaxed the shape that it has in the crystal's start, and the potential's lowest. They ended within 0.3 kJ/mol.", "ligand_atoms_at_bonding_distance": "Zn has 2 Cl and 2 N", "dipole_D": 8.35, "structure_Å": "Zn -0.375 0.180 -0.520; Cl -1.835 -1.117 -1.506; Cl 0.865 1.877 -1.192; N -1.258 0.958 1.247; N 1.004 -1.090 0.533; C 0.642 0.226 2.694; C -0.235 1.390 2.234; C 0.342 -2.323 0.999; C 2.061 -1.446 -0.439; C 1.617 -0.334 1.655; H 0.015 -0.574 3.124; H 1.257 0.595 3.532; H -0.710 1.859 3.113; H 0.383 2.151 1.731; H 1.066 -2.984 1.514; H -0.090 -2.843 0.134; H -0.479 -2.087 1.689; H 1.609 -1.997 -1.275; H 2.833 -2.079 0.039; H 2.521 -0.526 -0.825; H 2.179 0.499 1.202; H 2.349 -0.996 2.165; H -1.815 1.762 0.942; H -1.913 0.286 1.660"}}}, "run_times": ["r²SCAN single point on a molecule, to choose its spin, in VASP (24 atoms): 54 s on 16 vCPUs (AMD EPYC).", "rev-vdW-DF2 relaxation of a crystal and its cell in VASP (192 atoms): 1,469 s on 16 vCPUs (AMD EPYC).", "single points on a crystal, up to r²SCAN+rVV10, in VASP (192 atoms): 1,135 s on 16 vCPUs (AMD EPYC).", "single points on a crystal, up to PBE0, in VASP (192 atoms): 4,759 s on 32 vCPUs (AMD EPYC).", "rev-vdW-DF2 single point on a molecule in its crystal's shape, in VASP, 2 runs (24 atoms): 68 to 72 s each on 16 vCPUs (AMD EPYC).", "a search of a molecule's shapes, with the learned potential OrbMol-v2 (24 atoms): 32 s on 8 vCPUs (AMD EPYC).", "rev-vdW-DF2 relaxation of a molecule in VASP, 2 runs (24 atoms): 192 to 286 s each on 16 vCPUs (AMD EPYC, Intel Xeon).", "single points on a molecule, up to r²SCAN+rVV10, in VASP (24 atoms): 293 s on 16 vCPUs (AMD EPYC).", "single points on a molecule, up to PBE0, in VASP (24 atoms): 128 s on 16 vCPUs (AMD EPYC)."]}